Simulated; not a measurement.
{"formula": "ZnTa4Te4Se4", "space_group": "F-43m", "property": "refractive index and optical absorption", "method": {"name": "r²SCAN+rVV10 by independent particles, moved to HSE06's gap, without excitons, local fields, phonons or spin–orbit coupling", "program": "dft", "known_error": "In our tests on 54 crystals with direct gaps over 1.2 eV, it missed the refractive index measured below the gap by 3% on average, while Abbe numbers were about a quarter too high, and absorption near the edge was often only half the measured."}, "notes": ["If p, d or f levels of Te form a band edge, spin–orbit coupling mixes them, which can brighten a weak or forbidden transition, though not one that parity forbids.", "The remaining notes are on the crystal's structure and ground state.", "With spin–orbit coupling a gap in r²SCAN+rVV10 is usually too narrow, so it needn't be nearer the real one than the gap without."], "caution": "Some of these results are doubtful; see the notes after them.", "structure": {"cell": {"a": 10.874}, "sites": [["Zn", "4a", 0, 0, 0], ["Ta", "16e", 0.4009, 0.4009, 0.4009], ["Te", "16e", 0.1352, 0.1352, 0.1352], ["Se", "16e", 0.6308, 0.6308, 0.6308]], "relaxed_in": "r²SCAN+rVV10", "starting_structure": "a guess, made by putting other elements into another crystal's structure, and relaxing or resizing it with learned potentials"}, "values": {"refractive_index_at_long_wavelengths": 3.86, "electronic_permittivity": 14.9, "refractive_index_at_589_nm": 2.74, "abbe_number": null, "onset_of_direct_absorption_at_1_per_μm_eV": 1.07, "onset_above_band_gap_eV": 0.28, "onset_of_direct_absorption_at_10_per_μm_eV": 1.22, "direct_absorption_at_589_nm_per_μm": 2.6, "efficiency_of_an_ideal_solar_cell_0.5_μm_thick_by_direct_absorption_percent": 20.9}, "ground_state": {"method": "r²SCAN+rVV10", "program": "dft", "energy_above_hull_meV_per_atom": 0, "magnetic_order": "none"}, "notes_on_the_results": {"notes": ["Every transition is moved up by 0.35 eV, which makes the least direct gap 1.04 eV, as in HSE06. The band gap in HSE06 is 0.79 eV, and without phonons nothing is absorbed between the two.", "The transition across r²SCAN+rVV10's least direct gap, at X, is weak: its Kane energy 2|p|²/m is 0.02 eV, as a mean over polarisations. That is summed over the 2 transitions within about 0.03 eV of the lowest. The first transition at that point whose mean Kane energy is 1 eV or more lies 2.21 eV higher.", "Up to 8 eV, the mean ε₂, smoothed by 0.1 eV, has peaks of 25 at 1.4 eV, 5.4 at 2.3 eV, 12 at 3.7 eV and 15 at 6.0 eV.", "Light of 589 nm lies above the direct gap, so the index there is the real part of a complex one, which we haven't tested and which can change fast with the wavelength. The index rises by 1.0709 from 656 to 486 nm, for an Abbe number of 1.7, which doesn't count, since the crystal absorbs at or near those wavelengths.", "Sunlight (AM1.5G) offers 54.9 mA/cm² above the band gap of 0.79 eV, of which a film 500 nm thick on a mirror, with no reflection at its front, absorbs 44.9 by direct transitions. With only the radiative loss of a perfect absorber with that gap, a film's efficiency would be 20.9%.", "Spin–orbit coupling, which is left out, narrows the least direct gap by 0.12 eV, and may move the onsets by as much. A solar cell's efficiency could be far from this one.", "The onsets share the error of HSE06's gap. In our tests on 27 semiconductors to which it gave under 1 eV, HSE06 missed the measured gap by 0.2 eV on average.", "The remaining notes are on the crystal's structure and ground state.", "In r²SCAN+rVV10, a gap as narrow as this crystal's is often half the real one, or less."]}, "run_times": {"this_property": ["HSE06 single point with band energies (13 atoms, 4×4×4 k-mesh, bands at 1 k-point): 39 s on 16 vCPUs (AMD EPYC).", "HSE06 single point (13 atoms, 4×4×4 k-mesh): 31 s on 16 vCPUs (AMD EPYC).", "r²SCAN+rVV10 single point with independent-particle optics (13 atoms, 5×5×5 k-mesh, 175 bands, k·p interpolation between the k-points): 48 s on 4 vCPUs (AMD EPYC).", "r²SCAN+rVV10 single point with independent-particle optics (13 atoms, 5×5×5 k-mesh, 1 k-point for the optics, 40 empty bands): 35 s on 4 vCPUs (AMD EPYC).", "Together these used 24 vCPU-minutes."]}}